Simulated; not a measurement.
{"formula": "K5Te3", "space_group": "I4/m", "property": "relaxed structure and formation energy", "method": {"name": "r²SCAN+rVV10", "program": "dft", "known_error": "On compounds with a large volume per atom in our tests, it missed measured formation enthalpies by 0.06 eV per atom and volumes by 1.7% on average. Its competing phases and elements may have used one too. Put on one zero, their energies agreed within 0.13 meV per atom in nine of ten, but about one magnetic run in fifty ended in another state."}, "notes": ["A learned potential took the relaxation's first steps, and DFT finished it. No distortion of lower symmetry was looked for, except any that an order of spins or orbitals brings, so the crystal may be unstable against one.", "The values with spin–orbit coupling rest on a further run, with no atom moved. All the others leave it out.", "The hull is built from a list of measured and predicted phases of these elements, in the same method. Most of those were relaxed by a learned potential and then loosely by DFT, which in a few left the potential's cell as it was.", "A label such as K1 counts that element's sites, in the structure's order.", "The formation energy is relative to bcc K and trigonal Te.", "Our list of phases has no other structure of this formula, so none was compared."], "caution": "Some of these results are doubtful; see the notes after them.", "values": {"formation_energy_eV_per_atom": -1.177, "energy_above_hull_meV_per_atom": 0, "cohesive_energy_eV_per_atom": 2.69, "band_gap_eV": 0.4, "gap_is_direct": false, "least_direct_gap_eV": 0.49, "density_g_per_cm3": 3.24, "volume_Å3_per_atom": 37.0, "magnetic_order": "none", "formation_energy_with_spin_orbit_eV_per_atom": -1.172, "band_gap_with_spin_orbit_eV": 0.32, "least_direct_gap_with_spin_orbit_eV": 0.44, "dimensions_of_bonding": 3, "is_polar": false, "nearest_neighbours_Å": {"Te–Te": 2.81, "K–K": 3.19, "K–Te": 3.4}, "neighbours": {"K1": "2 K at 3.19 Å and 4 Te at 3.40 Å [KTe₄ tetrahedron, angles 103 to 124°]", "K2": "6 Te at 3.59 to 3.74 Å and 1 K at 3.63 Å", "K3": "6 Te at 3.58 to 3.73 Å and 1 K at 3.63 Å", "Te1": "1 Te at 2.81 Å and 8 K (4 at 3.59 and 4 at 3.68 Å)", "Te2": "10 K at 3.40 to 3.74 Å"}, "lowest_mixture_of_other_formulas": [{"formula": "K2Te", "space_group": "Fm-3m", "share_of_atoms": 0.75, "formation_energy_eV_per_atom": -1.205, "structure_is_from": "the Materials Project"}, {"formula": "K2Te2", "space_group": "Pbam", "share_of_atoms": 0.25, "formation_energy_eV_per_atom": -1.014, "structure_is_by_analogy": true}], "energy_above_that_mixture_meV_per_atom": -20}, "measured": ["Measured at an unlisted temperature: a = 13.742 Å and c = 6.364 Å (Zeitschrift für Naturforschung B 45, 417, 1990; COD 7223670). The relaxed volume is 1.5% smaller. In the measured cell, the relaxed fractional coordinates put every atom within 0.02 Å of its measured place.", "Measured: volume 38.71 Å³/atom (diffraction).", "Measured: volume 37.56 Å³/atom (diffraction)."], "structure": {"cell": {"a": 13.618, "c": 6.384}, "sites": [["K", "4d", 0, 0.5, 0.25], ["K", "8h", 0.088, 0.2191, 0], ["K", "8h", 0.2749, 0.4094, 0], ["Te", "4e", 0, 0, 0.2797], ["Te", "8h", 0.1558, 0.6561, 0]], "relaxed_in": "r²SCAN+rVV10", "before_relaxation": {"source": "a measured one from the Crystallography Open Database", "space_group": "I4/m", "cell": {"a": 13.742, "c": 6.364}, "sites": [["K", "4d", 0, 0.5, 0.25], ["K", "8h", 0.088, 0.2196, 0], ["K", "8h", 0.2752, 0.4102, 0], ["Te", "4e", 0, 0, 0.2769], ["Te", "8h", 0.1555, 0.656, 0]]}}, "notes_on_the_results": {"notes": ["With a gap as narrow as this crystal's, r²SCAN+rVV10 can put the wrong valley lowest, as it does in Ge.", "The relaxed crystal is itself among the listed phases, one from the Materials Project, and the Materials Project or the COD lists a sample in its space group.", "No moments survive from a start with parallel spins.", "The band gap is indirect, from the zone-boundary point k = (1, 0, 0) to the zone-boundary point k = (0.5, 0, 0.5). The least direct gap lies at a point near k = (0, 0, 0.5). Here k is in the reciprocal axes of the conventional cell.", "In r²SCAN+rVV10, a gap as narrow as this crystal's is often half the real one, or less."]}, "run_times": {"relaxation_and_ground_state": ["r²SCAN+rVV10 single point, 2 runs (16 atoms, 24 k-points): 13 s (spin-polarised) and 14 s on 4 vCPUs.", "r²SCAN+rVV10 relaxation (16 atoms, 45 k-points, 6 steps): 34 s on 4 vCPUs (Intel Xeon 6975P-C).", "r²SCAN+rVV10 relaxation (16 atoms, 81 k-points, 4 steps): 11 s on 16 vCPUs (AMD EPYC).", "r²SCAN+rVV10 single point with band energies, 2 runs (16 atoms, 45 k-points): 15 s (bands at 10 k-points) and 22 s (bands at 36 k-points) on 4 vCPUs.", "r²SCAN+rVV10+SOC single point with band energies (16 atoms, 24 k-points, bands at 9 k-points): 20 s on 16 vCPUs (Intel Xeon).", "Together these used 15 vCPU-minutes."]}}